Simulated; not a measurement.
{"formula": "Ag2SnGeTe4", "space_group": "Fmm2", "property": "band gap", "method": {"name": "HSE06, without phonons or spin–orbit coupling, but for the values that name the coupling", "program": "dft", "known_error": "In our tests on 80 compounds of Cu or Ag, HSE06 missed the measured gap by 0.35 eV on average, and was usually too narrow."}, "notes": ["HSE06's band edges were sought on its k-mesh, at points where the ground state's bands lie at or near their edges, and where its own levels pointed to a narrower gap. So a place that symmetry doesn't fix is usually taken from those bands, and is only rough.", "The change that spin–orbit coupling makes to the gap is from HSE06 made self-consistent with it.", "Coordinates of k are in the reciprocal axes of the conventional cell.", "The remaining notes are on the crystal's structure and ground state.", "r²SCAN+rVV10 puts Cu's and Ag's filled d levels too high, so such a compound's gap is typically 0.6 to 1.1 eV too narrow, and can close."], "structure": {"cell": {"a": 8.525, "b": 10.259, "c": 11.588}, "sites": [["Ag", "8b", 0.25, 0.25, 0], ["Sn", "4a", 0, 0, 0.2252], ["Ge", "4a", 0, 0, 0.7616], ["Te", "8c", 0, 0.2209, 0.654], ["Te", "8d", 0.2458, 0, 0.9007]], "relaxed_in": "r²SCAN+rVV10", "starting_structure": "a calculated one from the Alexandria database"}, "values": {"band_gap_eV": 0.26, "gap_type": "indirect", "valence_top_at": "near k = (0.02, 0.47, 1)", "conduction_bottom_at": "zone-boundary point k = (1, 0, 0)", "least_direct_gap_eV": 0.61, "least_direct_gap_at": "zone-boundary point k = (1, 0, 0)", "band_gap_with_spin_orbit_eV": 0.25, "least_direct_gap_with_spin_orbit_eV": 0.51}, "ground_state": {"method": "r²SCAN+rVV10", "program": "dft", "energy_above_hull_meV_per_atom": 73, "band_gap_eV": 0.0, "band_gap_with_spin_orbit_eV": 0.0, "magnetic_order": "none"}, "run_times": {"this_property": ["HSE06 single point with band energies, 6 runs (8 atoms): from 22 s (4×4×4 k-mesh, bands at 4 k-points) to 46 s (45 k-points, bands at 7 k-points) on 16 vCPUs, summing to 2.9 min.", "HSE06 single point, 3 runs (8 atoms): from 10 s (45 k-points) to 14 s (4×4×4 k-mesh) on 16 vCPUs (AMD EPYC), summing to 36 s.", "HSE06+SOC single point with band energies, 2 runs (8 atoms, 45 k-points): 2.5 min (bands at 2 k-points) and 3.1 min (bands at 4 k-points) on 32 vCPUs (Intel Xeon).", "Together these used 4.0 vCPU-hours."]}}